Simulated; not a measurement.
{"formula": "Cr2CoRh9", "space_group": "P4/mmm", "property": "orbital make-up of the electronic states", "method": {"name": "r²SCAN, with Löwdin's projections of the states", "program": "our DFT code", "known_error": "In our tests on 61 crystals, our DFT code and VASP agreed within 0.05 eV on a centre and 1 point on a share nine times in ten, but another choice of orbitals often changes a share by 10 to 60% of itself, and typically moves a centre by 0.1 eV, or by 0.3 for an early metal's d and 0.7 for a metal's p."}, "notes": ["Our DFT code projects the states on free atoms' orbitals, made orthogonal by Löwdin's method, and our own script averages over energy, so counts and shares are approximate.", "A shell's centre is the mean energy of the middle 80% of its filled states, over all its element's atoms, and its marks are the means around their 10% and 90% points. Its count includes its share of the bonds, so a formally empty shell has one too.", "Energies are from the Fermi level, and states are counted down to −12 eV, or −17 for Cr 3d. A shell may have gaps between its marks, so its centre is a mean and needn't be a level. Weight in a distant band can pull a mark far out, and the centre too.", "Densities of states are of both spins, and are converged to about 5%, except beside narrow peaks and in dips. Those at the Fermi level are averaged over about 0.1 eV, so beside a steep edge they take in its tail.", "The rest of the states lies in shells that aren't named, such as most elements' outer s, or in no orbital, as between the atoms. Most metals' empty p shells aren't projected on, so their neighbours' counts and shares take in part of that weight.", "The remaining notes are on the crystal's structure and ground state.", "r²SCAN puts the magnetic metals Cr, Fe and Co too low in energy beside many of their compounds, so one that has been made can seem unstable, most of all where that element is among its competing phases.", "r²SCAN can give a metal moments that are too large, or that the real one lacks, and can choose the wrong order."], "values": {"filled_shells": {"Cr 3d": {"electrons_per_atom": 4.8, "centre_eV": -2.33, "lower_mark_eV": -4.9, "upper_mark_eV": -0.6}, "Co 3d": {"electrons_per_atom": 7.6, "centre_eV": -2.93, "lower_mark_eV": -5.1, "upper_mark_eV": -0.8}, "Rh 4d": {"electrons_per_atom": 8.2, "centre_eV": -3.07, "lower_mark_eV": -5.3, "upper_mark_eV": -0.8}}, "states_at_the_fermi_level_per_eV_per_atom": 0.88, "mean_states_per_eV_per_atom_in_ranges_from_the_fermi_level": {"−1.5 to 0 eV": 1.28, "−0.3 to 0 eV": 0.86, "0 to 0.3 eV": 0.99, "0 to 1.5 eV": 0.96}, "shares_at_the_fermi_level_percent": {"Rh 4d": 68, "Cr 3d": 14, "Co 3d": 8, "the rest": 10}, "states_at_the_fermi_level_per_eV_per_atom_of_its_element": {"Cr 3d": 0.75, "Co 3d": 0.84, "Rh 4d": 0.8}}, "structure": {"cell": {"a": 3.781, "c": 11.305}, "sites": [["Cr", "2g", 0, 0, 0.3322], ["Co", "1a", 0, 0, 0], ["Rh", "1c", 0.5, 0.5, 0], ["Rh", "2e", 0, 0.5, 0.5], ["Rh", "2h", 0.5, 0.5, 0.3328], ["Rh", "4i", 0, 0.5, 0.1641]], "relaxed_in": "r²SCAN", "starting_structure": "a calculated one from the Alexandria database"}, "ground_state": {"method": "r²SCAN", "program": "our DFT code", "energy_above_hull_meV_per_atom": 13, "magnetic_order": "ferrimagnetic"}, "notes_on_the_results": {"notes": ["Within 1.5 eV of the Fermi level the density of states, per eV and atom and averaged over about 0.1 eV, is highest (1.66) at −1.15 eV. Within 1.5 eV of the Fermi level it is lowest (0.22) at the upper end of that range."]}, "run_times": {"this_property": ["Our DFT code, r²SCAN single point with density of states (12 atoms, 324 k-points, 1,734-point k-mesh for the density of states, spin-polarised): 58 s on 16 vCPUs (AMD EPYC)."]}}